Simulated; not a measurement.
{"material": "amorphous Y₂O₃", "defect": "holes trapped by the film itself, singly and as a closed-shell pair", "method": "These results are calculated by density functional theory, in the hybrid HSE06 unless a key names another functional. The film is modelled by 6 periodic cells, with no surface, which were chosen from 12 for a low energy and a wide gap. First the learned potential PET-MAD-S 1.6 quenched them from the melt at about 600 K/ps, with springs to keep hot anions from pairing. r²SCAN then aged each by keeping whichever of over 100 local disturbances lowered it, and r²SCAN+rVV10 relaxed it to zero stress. Plain r²SCAN then relaxed its atoms once more. Each site is one cell, with the deepest trap that was found in it at each charge. A pair can lie elsewhere than a single carrier, or switch several bonds, so U needn't be one trap's. Our plane-wave PAW DFT code relaxed each charge at fixed volume and spin, first in r²SCAN (500 eV) from distorted starts and from the neighbouring charges' structures, and then in HSE06 (450 eV) from the best of those, at the k-point (¼, ¼, ¼), with Γ too for the band edges. Spin–orbit coupling and zero-point motion are left out. Charged cells have Kumagai and Oba's correction, and vertical levels that of Gake et al., both in our own code, with the film's dielectric constants from perturbation theory in r²SCAN, at Γ in one to three of its cells.", "known_error": "In our tests, mostly on vacancies, H and main-group guests in oxides and nitrides, a site's thermodynamic level in HSE06 moved by 0.05 eV in VASP at the same structures (root mean square), by 0.2 in a cell four times as large, and by 0.2 with 60% more starts, which moved a mean of six sites by 0.1. Most hardly moved, and a few by 1 eV or more. Those starts moved HSE06's vertical levels by 0.4 eV, and formation energies in both HSE06 and r²SCAN by 0.2, apart from two sites in Si₃N₄. Where we compared them, HSE06's gaps of such cells lay from about 1.5 eV under measured ones (SiO₂ and AlN) to about 1 over (Nb₂O₅), so whether a level near an edge is in a real film's gap isn't settled.", "check_against_measurements": "In HSE06, eleven vertical levels in amorphous oxides were 0.9 eV from measured absorption, photoemission and detrapping energies (root mean square), which misses our bar of 0.6, though an absorption also has the attraction that these leave out. The error in a change was 1.2 eV, against 2.1 for predicting none. HSE06's thermodynamic levels in two silicate glasses failed against redox potentials in melts: under 80% of pairs were in order, and changes were worse than predicting none. A melt compensates each charge and these cells don't, and the errors follow the defect's charge, by about 1 eV for each unit.", "definitions": "A level is the Fermi level at which two relaxed charges are equal in energy, whatever barrier lies between them. A vertical level keeps the atoms of its first charge, and has no attraction between electron and hole. Each method's edges are its own highest filled and lowest empty levels of the same cell with nothing added. They can be tail states, and they and the film's own traps can lie on the miscoordinated atoms that a fast quench leaves. U is the level at which a charge gains an electron less that at which it loses one. A carrier counts as spread if under about half of it lies in a sphere of 15 atoms' volume. So small a cell can't hold a shallow, hydrogen-like state. A state with no unpaired electron is spin-restricted. Each method has its own state of each charge, which is the lowest that it found, except that one with a spread carrier has to be 0.7 eV lower to count. Charges that weren't tried can be lower, as the film itself can trap further carriers. A bond is any contact within 0.45 Å of the covalent radii's sum that no third atom bridges at over 80°. An atom's spin or share is that in its Voronoi cell.", "charges_tried": ["+2", "+1", "0"], "site": "5 of 6", "the_host_cells_atoms_by_number_of_bonds_in_r2scan": {"O": {"3": 5, "4": 52, "5": 5, "6": 1}, "Y": {"5": 7, "6": 26, "7": 9}}, "structure_before_relaxing_made_from_the_r2scan_host": {"lattice_angstrom": [[11.606, -0.071, -0.115], [-0.07, 11.748, 0.019], [-0.113, 0.019, 11.492]], "positions_angstrom": {"O1": [10.02, 11.46, 0.29], "O2": [5.83, 6.68, 4.53], "O3": [5.12, 6.99, 0.14], "O4": [5.86, 2.16, 5.34], "O5": [7.75, 8.79, 0.05], "O6": [5.95, 8.96, 6.65], "O7": [10.16, 11.5, 8.87], "O8": [7.33, 9.49, 8.81], "O9": [3.07, 3.75, 8.38], "O10": [5.1, 6.6, 9.06], "O11": [9.35, 2.87, 2.49], "O12": [8.07, 8.99, 4.51], "O13": [7.64, 5.45, 11.16], "O14": [9.3, 3.18, 8.11], "O15": [1.24, 4.76, 2.59], "O16": [7.51, 0.63, 9.1], "O17": [7.93, 6.79, 2.24], "O18": [1.16, 11.25, 11.47], "O19": [6.03, 9.17, 2.44], "O20": [0.23, 3.73, 6.17], "O21": [3.71, 4.1, 11.32], "O22": [0.75, 6.33, 7.71], "O23": [4.55, 1.02, 8.85], "O24": [3.56, 6.6, 2.32], "O25": [1.36, 7.39, 4.32], "O26": [1.28, 2.33, 0.4], "O27": [5.48, 4.69, 6.63], "O28": [10.47, 6.17, 4.54], "O29": [8.05, 6.95, 6.63], "O30": [3.5, 7.1, 6.79], "O31": [1.9, 6.81, 10.3], "O32": [2.93, 2.12, 5.91], "O33": [4.46, 9.83, 8.83], "O34": [0.55, 2.98, 9.22], "O35": [1.55, 0.53, 8.9], "O36": [5.76, 4.65, 2.21], "O37": [11.71, 2.28, 3.41], "O38": [7.71, 11.38, 6.36], "O39": [3.32, 11.13, 2.91], "O40": [9.93, 2.49, 11.21], "O41": [8.01, 4.54, 4.17], "O42": [1.34, 8.44, 1.75], "O43": [7.36, 2.76, 0.34], "O44": [10.38, 8.77, 10.64], "O45": [3.64, 4.59, 4.29], "O46": [10.52, 8.72, 7.36], "O47": [6.99, 11.58, 0.38], "O48": [9.33, 1.84, 5.33], "O49": [1.23, 9.65, 5.9], "O50": [4.47, 11.13, 6.07], "O51": [4.02, 9.57, 11.51], "O52": [10.23, 5.37, 1.35], "O53": [5.89, 11.7, 3.49], "O54": [3.1, 2.28, 2.96], "O55": [11.45, 0.51, 6.31], "O56": [3.75, 8.88, 4.64], "O57": [10.14, 8.36, 1.98], "O58": [1.7, 9.36, 8.74], "O59": [6.21, 3.4, 9.33], "O60": [-1.37, 5.92, 9.82], "O61": [0.49, 11.15, 2.89], "O62": [3.98, 0.79, 0.1], "O63": [8.89, 11.62, 3.09], "Y64": [11.05, 4.48, 8.16], "Y65": [1.29, 2.04, 7.31], "Y66": [5.9, 6.76, 6.98], "Y67": [10.87, 0.44, 4.15], "Y68": [3.0, 7.7, 0.5], "Y69": [3.5, 4.34, 1.99], "Y70": [5.75, 9.66, 4.62], "Y71": [9.14, 1.1, 7.5], "Y72": [5.92, 11.11, 7.82], "Y73": [2.93, 10.94, 10.0], "Y74": [8.73, 1.19, 1.16], "Y75": [2.66, 2.59, 10.25], "Y76": [5.09, 10.95, 1.5], "Y77": [8.31, 9.07, 6.86], "Y78": [11.31, 3.44, 1.38], "Y79": [1.81, 3.44, 4.46], "Y80": [5.71, 8.55, 10.22], "Y81": [5.97, 1.46, 10.52], "Y82": [1.9, 9.57, 3.72], "Y83": [8.55, 10.51, 10.28], "Y84": [10.03, 3.69, 4.56], "Y85": [9.22, 7.06, 0.11], "Y86": [4.16, 0.9, 4.5], "Y87": [3.44, 6.72, 4.57], "Y88": [11.41, 0.99, 10.36], "Y89": [11.44, 9.84, 0.88], "Y90": [5.53, 5.09, 10.64], "Y91": [0.03, 6.72, 2.7], "Y92": [8.31, 6.74, 4.47], "Y93": [8.25, 9.46, 2.32], "Y94": [2.88, 5.96, 8.52], "Y95": [5.84, 4.29, 4.56], "Y96": [0.21, 10.6, 7.73], "Y97": [4.86, 2.85, 7.46], "Y98": [8.44, 3.7, 10.05], "Y99": [0.1, 7.53, 6.05], "Y100": [5.78, 7.0, 2.2], "Y101": [7.98, 4.49, 1.81], "Y102": [2.11, 0.73, 1.7], "Y103": [7.55, 0.89, 4.58], "Y104": [3.33, 9.3, 6.91], "Y105": [0.04, 7.68, 9.42]}}, "gap_in_hse06_ev": 5.01, "gap_in_r2scan_ev": 3.98, "levels": [{"charges": "+2/+1", "above_valence_edge_in_hse06_ev": 0.92, "below_conduction_edge_in_hse06_ev": 4.09, "above_valence_edge_in_r2scan_ev": -0.09}, {"charges": "+1/0", "above_valence_edge_in_hse06_ev": 0.69, "below_conduction_edge_in_hse06_ev": 4.32, "above_valence_edge_in_r2scan_ev": 0.0}, {"charges": "+2/0", "above_valence_edge_in_hse06_ev": 0.81, "below_conduction_edge_in_hse06_ev": 4.2, "above_valence_edge_in_r2scan_ev": -0.05}], "vertical_levels": [{"from_charge": "+1", "to_charge": "0", "above_valence_edge_in_hse06_ev": 2.11, "below_conduction_edge_in_hse06_ev": 2.9}], "u_by_charge_in_hse06_ev": {"+1": -0.23}, "states_in_hse06": [{"charge": "+2", "unpaired_electrons": 0, "carriers": "bound", "lowest_of_the_charges_tried_at_fermi_levels": "below 0.81 eV", "correction_included_in_hse06_ev": 0.4, "new_bonds_between_anions": ["O6–O8 at 1.47 Å"], "trapped_pairs": [{"what": "two holes, in a new bond", "mainly_on": [{"atom": "O6", "bonds": "O at 1.47, Y at 2.36, Y at 2.36, Y at 2.38, Y at 2.49, Y at 2.95 Å"}, {"atom": "O8", "bonds": "O at 1.47, Y at 2.27, Y at 2.51, Y at 2.52, Y at 2.99 Å"}]}], "unpaired_electrons_tried_in_either_method": [0], "starts": {"HSE06": 2, "r²SCAN": 16}, "largest_force_ev_per_angstrom": 0.025, "relaxed_positions_of_atoms_that_moved_over_0.15_angstrom": {"O5": [7.64, 8.79, -0.32], "O6": [6.18, 9.12, 6.97], "O8": [6.93, 9.1, 8.23], "O9": [3.47, 4.03, 8.66], "O11": [9.5, 2.95, 2.5], "O14": [9.45, 3.06, 8.17], "O16": [7.48, 0.37, 9.17], "O21": [3.98, 3.84, 11.46], "O23": [4.66, 1.2, 8.78], "O27": [5.82, 4.75, 6.63], "O29": [8.11, 7.11, 6.46], "O30": [3.64, 7.18, 6.8], "O34": [0.78, 2.92, 9.09], "O35": [1.55, 0.39, 8.85], "O37": [11.98, 2.03, 3.17], "O47": [7.03, 11.58, 0.55], "O55": [11.31, 0.39, 6.31], "O57": [9.98, 8.45, 1.94], "O59": [6.43, 3.37, 9.31], "O60": [-1.37, 5.74, 9.72], "O61": [0.39, 11.03, 2.94], "O62": [4.1, 0.69, -0.04], "Y64": [11.18, 4.37, 8.1], "Y65": [1.24, 1.85, 7.22], "Y72": [5.79, 11.31, 7.81], "Y73": [2.85, 10.86, 10.11], "Y75": [2.82, 2.56, 10.25], "Y77": [8.51, 9.17, 6.6], "Y80": [5.54, 8.51, 10.24], "Y92": [8.31, 6.81, 4.33], "Y93": [8.18, 9.68, 2.25], "Y94": [2.92, 6.11, 8.55], "Y97": [5.02, 3.01, 7.55], "Y98": [8.59, 3.79, 10.05], "Y102": [1.9, 0.82, 1.88], "Y105": [-0.02, 7.53, 9.44]}}, {"charge": "+1", "unpaired_electrons": 1, "carriers": "bound", "correction_included_in_hse06_ev": 0.11, "atoms_with_most_spin": [{"atom": "O60", "spin": 0.95, "bonds": "Y at 2.40, Y at 2.58, Y at 2.66, Y at 2.78 Å"}], "other_minima": [{"uncorrected_energy_over_this_in_hse06_ev": 0.14, "unpaired_electrons": 1}, {"uncorrected_energy_over_this_in_hse06_ev": 0.2, "unpaired_electrons": 1}, {"uncorrected_energy_over_this_in_hse06_ev": 3.09, "unpaired_electrons": 1}], "unpaired_electrons_tried_in_either_method": [1], "starts": {"HSE06": 7, "r²SCAN": 12}, "largest_force_ev_per_angstrom": 0.013, "relaxed_positions_of_atoms_that_moved_over_0.15_angstrom": {"Y64": [11.1, 4.38, 8.02], "Y105": [0.17, 7.81, 9.41]}}, {"charge": "0", "unpaired_electrons": 0, "lowest_of_the_charges_tried_at_fermi_levels": "above 0.81 eV", "unpaired_electrons_tried_in_either_method": [0], "starts": {"HSE06": 2, "r²SCAN": 3}, "largest_force_ev_per_angstrom": 0.005}]}